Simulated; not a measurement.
{"material": "amorphous Si₅₁Ca₄₉ oxynitride with 39% N", "family": "silicate glasses and oxynitrides", "design": {"base": "Si", "second": "Ca", "second_percent": 49, "third": null, "third_percent": 0, "fourth": null, "fourth_percent": 0, "nitrogen": 39}, "nominal_atomic_percent": {"Ca": 21.65, "N": 21.77, "O": 34.05, "Si": 22.53}, "method": "One cell of this glass, which learned potentials quenched from the melt and DFT then relaxed. One cell's values scatter about the glass's. Springs kept the hot anions from pairing. So fast a quench leaves more disorder than a real glass has, and the composition may really crystallise or unmix. VASP then calculated the cells in r²SCAN+rVV10 at one k-point, without spin. A cell counts as relaxed if no force is over 0.15 eV/Å. A learned potential proposes how the ions follow a strain or a field, and directions in which it slides are pinned. That can leave one cell's modulus a fifth too high. The moduli are Voigt's averages, an upper bound. Neighbours are counted within 1.32 times the cation's usual distance to its three nearest anions, and their means are over the cations. The mean bond length averages each kind of bond's median. The formation energy is from the elements' crystals and molecules, whose runs had their own cutoff and k-meshes, with no correction. The electrons' responses are plain r²SCAN's. The spectrum is of independent electrons on a finer mesh, with the empty bands raised by HSE06's shift. Tauc's line is fitted where α is 30,000 to 200,000 per cm, and no gap is given where it ends well below the cells' lowest transitions. The index is at 633 nm, from ε∞ in a finite field, with that spectrum's dispersion.", "check_against_measurements": {"summary": "Against measurements on dense films and bulk glasses of oxides and oxynitrides, this method's mean error, and its root-mean-square error in a change, were: density 1% low and 5% (45 cases); Young's modulus 18% low and 21% (29 cases); index 1% high and 3% (34 cases); dielectric constant κ 3% low and 37% (76 cases); Tauc gap 13% low and 23% (31 cases, and 1 with no value). Over amorphous materials of all sorts, they were 1% high and 2% for 50 bond lengths, and 1% high and 13% for 53 coordination numbers. No formation energy or thermal conductivity was compared.", "properties": {"density": {"bar": "met", "least_change_taken_as_resolved": "12%"}, "Young's modulus": {"bar": "missed, with an error in a change of 21% (23% among films), against a bar of 11% and 64% for predicting no change", "least_change_taken_as_resolved": "26%"}, "refractive index": {"bar": "missed, with an error in a change of 4.1% among films, against a bar of 3.5% and 19% for predicting no change", "least_change_taken_as_resolved": "7%"}, "dielectric constant κ": {"bar": "missed, with an error in a change of 37% (45% among films), against a bar of 15% and 90% for predicting no change", "least_change_taken_as_resolved": "45%"}, "Tauc gap": {"bar": "missed, with an error in a change of 23%, against a bar of 9% and 39% for predicting no change", "least_change_taken_as_resolved": "26%"}, "mean bond length": {"bar": "missed, with an error in a change of 2.7% among films, against a bar of 2% and 22% for predicting no change", "least_change_taken_as_resolved": "4%"}, "mean coordination number": {"bar": "missed, with an error in a change of 13% (15% among films), against a bar of 10% and 69% for predicting no change", "least_change_taken_as_resolved": "17%"}}}, "atoms_in_the_cell": {"Ca": 22, "N": 22, "O": 35, "Si": 23}, "density_g_per_cm3": 2.858, "mean_coordination": 4.911, "mean_bond_length_angstrom": 2.096, "formation_energy_ev_per_atom": -2.454, "failures": ["It gave no elastic constants. They came out unstable, which this method's noise can cause."], "structure_from_the_learned_potential": {"cubic_cell_side_angstrom": 11.19, "positions_angstrom": {"Ca": [[9.648, 2.19, 10.493], [2.41, 8.131, 4.326], [4.928, 4.339, 7.086], [0.23, 10.274, 10.585], [5.407, 2.565, 4.351], [4.352, 0.311, 6.423], [1.507, 0.757, 8.2], [11.166, 7.499, 1.231], [5.797, 9.071, 2.149], [10.697, 1.587, 2.724], [4.026, 9.954, 9.504], [0.999, 4.575, 4.53], [7.705, 6.662, 4.067], [1.965, 6.054, 9.298], [2.575, 5.439, 1.748], [7.4, 7.328, 7.311], [5.231, 5.843, 10.267], [2.902, 10.997, 2.486], [10.478, 5.242, 7.412], [10.247, 1.838, 6.614], [8.273, 10.377, 5.826], [7.826, 8.462, 10.526]], "N": [[4.441, 7.288, 5.545], [0.247, 3.052, 0.729], [3.144, 3.888, 8.625], [8.748, 6.56, 9.041], [8.264, 0.583, 7.653], [7.226, 1.644, 10.651], [6.813, 6.867, 0.642], [5.436, 6.83, 3.126], [4.984, 9.248, 7.033], [7.745, 3.262, 4.252], [0.227, 7.401, 8.298], [1.087, 9.059, 6.106], [9.055, 9.124, 8.115], [4.842, 2.864, 10.537], [9.44, 5.265, 0.323], [4.746, 4.882, 1.199], [6.12, 2.608, 8.165], [6.982, 10.961, 1.232], [7.437, 5.042, 2.256], [3.009, 2.907, 6.057], [6.003, 2.535, 1.989], [8.608, 2.252, 1.781]], "O": [[9.672, 3.971, 9.159], [1.127, 2.365, 4.027], [3.755, 0.996, 8.606], [10.382, 11.094, 5.194], [4.696, 9.68, 4.178], [5.254, 4.736, 4.923], [10.178, 3.987, 5.451], [10.571, 0.377, 8.875], [1.255, 10.148, 3.706], [3.946, 9.533, 0.921], [2.808, 7.675, 7.835], [1.228, 0.698, 1.173], [2.929, 5.731, 3.99], [6.98, 8.571, 5.196], [8.69, 10.741, 10.276], [9.041, 7.278, 2.223], [1.493, 8.891, 0.228], [0.932, 5.64, 0.035], [0.74, 2.784, 7.662], [10.094, 8.381, 10.546], [6.208, 10.058, 9.929], [1.714, 9.796, 8.732], [1.488, 5.123, 6.835], [7.192, 4.362, 10.039], [0.177, 5.227, 2.403], [6.375, 1.128, 5.896], [2.418, 7.628, 2.128], [5.23, 6.593, 8.067], [2.225, 1.918, 10.285], [8.201, 5.571, 5.975], [8.267, 2.994, 6.749], [3.09, 2.739, 1.405], [1.649, 0.531, 5.872], [3.57, 1.14, 4.187], [3.488, 7.221, 10.826]], "Si": [[5.94, 5.874, 1.834], [1.673, 2.171, 0.622], [11.064, 4.699, 0.87], [7.631, 3.393, 2.617], [8.537, 4.017, 5.483], [7.107, 11.111, 10.723], [9.951, 7.862, 8.97], [0.708, 10.425, 5.213], [8.318, 6.155, 1.296], [7.19, 1.459, 1.265], [7.19, 1.785, 7.173], [2.322, 1.828, 4.97], [1.328, 8.563, 7.687], [6.409, 2.852, 9.775], [4.695, 3.22, 1.026], [2.889, 8.294, 0.72], [5.342, 8.796, 5.366], [4.312, 7.669, 7.219], [3.585, 2.443, 9.42], [2.067, 3.661, 7.281], [9.128, 10.754, 8.635], [4.503, 6.031, 4.337], [8.765, 5.077, 9.891]]}}, "structure_relaxed_by_dft": {"cubic_cell_side_angstrom": 11.166, "positions_angstrom": {"Ca": [[9.646, 2.143, 10.518], [2.432, 8.172, 4.281], [4.942, 4.36, 7.075], [0.219, 10.241, 10.557], [5.385, 2.572, 4.341], [4.381, 0.412, 6.517], [1.494, 0.801, 8.218], [11.13, 7.483, 1.228], [5.763, 9.015, 2.101], [10.722, 1.528, 2.756], [3.984, 9.9, 9.496], [0.974, 4.612, 4.521], [7.669, 6.631, 4.057], [1.977, 6.083, 9.299], [2.564, 5.45, 1.746], [7.413, 7.335, 7.272], [5.202, 5.768, 10.225], [2.962, 11.021, 2.49], [10.504, 5.169, 7.457], [10.242, 1.836, 6.617], [8.18, 10.455, 5.684], [7.788, 8.41, 10.478]], "N": [[4.423, 7.283, 5.526], [0.238, 3.038, 0.798], [3.174, 3.915, 8.632], [8.738, 6.505, 9.011], [8.235, 0.55, 7.611], [7.223, 1.621, 10.631], [6.784, 6.824, 0.627], [5.406, 6.811, 3.104], [4.953, 9.276, 6.97], [7.724, 3.27, 4.267], [0.24, 7.381, 8.275], [1.074, 9.038, 6.056], [9.029, 9.067, 8.1], [4.843, 2.847, 10.537], [9.411, 5.234, 0.324], [4.715, 4.841, 1.218], [6.078, 2.556, 8.14], [6.97, 10.915, 1.224], [7.41, 5.009, 2.246], [3.046, 2.883, 6.096], [6.008, 2.508, 1.998], [8.606, 2.217, 1.807]], "O": [[9.656, 3.898, 9.176], [1.161, 2.398, 4.03], [3.729, 0.99, 8.655], [10.343, 11.098, 5.145], [4.623, 9.615, 4.078], [5.241, 4.735, 4.917], [10.17, 3.976, 5.468], [10.54, 0.374, 8.83], [1.267, 10.207, 3.681], [3.903, 9.539, 0.877], [2.815, 7.701, 7.836], [1.219, 0.662, 1.155], [2.914, 5.723, 3.966], [6.941, 8.587, 5.133], [8.675, 10.687, 10.239], [8.998, 7.259, 2.22], [1.483, 8.779, 0.089], [0.936, 5.601, 0.029], [0.746, 2.841, 7.654], [10.051, 8.337, 10.532], [6.178, 10.017, 9.894], [1.687, 9.814, 8.673], [1.539, 5.148, 6.817], [7.165, 4.332, 10.001], [0.158, 5.265, 2.404], [6.4, 1.132, 5.844], [2.376, 7.643, 2.104], [5.241, 6.625, 8.054], [2.188, 1.978, 10.271], [8.187, 5.573, 5.97], [8.256, 2.997, 6.764], [3.1, 2.656, 1.429], [1.605, 0.561, 5.893], [3.586, 1.126, 4.235], [3.536, 7.18, 10.826]], "Si": [[5.914, 5.841, 1.824], [1.658, 2.157, 0.643], [11.031, 4.687, 0.885], [7.63, 3.368, 2.632], [8.528, 4.017, 5.492], [7.094, 11.065, 10.687], [9.933, 7.815, 8.949], [0.698, 10.428, 5.194], [8.29, 6.125, 1.288], [7.188, 1.436, 1.271], [7.189, 1.776, 7.155], [2.33, 1.833, 4.995], [1.314, 8.56, 7.649], [6.395, 2.817, 9.751], [4.69, 3.182, 1.05], [2.873, 8.274, 0.687], [5.298, 8.802, 5.312], [4.309, 7.686, 7.192], [3.578, 2.46, 9.433], [2.1, 3.688, 7.285], [9.107, 10.701, 8.587], [4.484, 6.029, 4.325], [8.743, 5.032, 9.87]]}}, "run_times": ["melt and quench on the learned potential PET-MAD-S 1.6 (with VASP's single points, to correct its pressure), 6 runs (99 to 102 atoms): 7,090 to 7,543 s each on 4 vCPUs (AMD EPYC).", "r²SCAN+rVV10 relaxation in VASP, 6 runs (99 to 102 atoms): 293 to 1,374 s each on 16 vCPUs (AMD EPYC, Intel Xeon).", "r²SCAN response to a field in VASP, 4 runs (99 to 102 atoms): 1,047 to 1,591 s each on 16 vCPUs (AMD EPYC, Intel Xeon).", "r²SCAN+rVV10 force constants in VASP, 4 runs (99 to 102 atoms): 675 to 1,406 s each on 16 vCPUs (AMD EPYC).", "r²SCAN+rVV10 elastic constants in VASP, 3 runs (99 to 102 atoms): 893 to 1,222 s each on 16 vCPUs (AMD EPYC, Intel Xeon).", "HSE06 levels in VASP, 4 runs (99 to 102 atoms): 169 to 337 s each on 16 vCPUs (AMD EPYC, Intel Xeon).", "r²SCAN optical spectrum in VASP, 4 runs (99 to 102 atoms): 598 to 802 s each on 16 vCPUs (AMD EPYC, Intel Xeon).", "r²SCAN+rVV10 elastic constants in VASP, with no result, 3 runs: 1,051 to 1,440 s each on 16 vCPUs (AMD EPYC, Intel Xeon)."]}